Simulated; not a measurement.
{"formula": "CrNi12Si3", "space_group": "P4/mmm", "property": "Bader charges", "method": {"name": "r²SCAN, with Bader's analysis of the density", "program": "our DFT code", "known_error": "In our tests on over 100 crystals, our DFT code's and VASP's mean charges of an element differed by 0.01 e in the median, and by about 0.3 e at most, in perchlorates, where our DFT code's match a calculation with all the electrons."}, "notes": ["Sites are numbered by element in the order of the structure's list, and are given only where an element's atoms differ by 0.05 e or more.", "A Bader charge is not an oxidation state: in a salt it's usually smaller, and in an alloy it also counts how the atoms share the space.", "Our own script averages the atoms' charges, and gives any maximum of the density on a bond between two like atoms of a non-metal or metalloid to those atoms.", "Electrons between the atoms, as in an electride, count as an atom's unless the density has a maximum there.", "The remaining notes are on the crystal's structure and ground state.", "r²SCAN puts the magnetic metals Cr, Fe and Co too low in energy beside many of their compounds, so one that has been made can seem unstable, most of all where that element is among its competing phases.", "r²SCAN can give a metal moments that are too large, or that the real one lacks, and can choose the wrong order."], "caution": "The crystal's structure or ground state is in some doubt; see the notes after the results.", "values": {"mean_charges_e": {"Cr": 0.87, "Ni": -0.18, "Si": 0.44}, "charges_of_unlike_sites_e": {"Ni1": -0.28, "Ni2": -0.14, "Ni3": -0.14, "Ni4": -0.22, "Ni5": -0.15}, "mean_basin_volumes_Å3": {"Cr": 9.5, "Ni": 10.5, "Si": 10.8}}, "structure": {"cell": {"a": 3.481, "c": 13.895}, "sites": [["Cr", "1a", 0, 0, 0], ["Ni", "1c", 0.5, 0.5, 0], ["Ni", "1d", 0.5, 0.5, 0.5], ["Ni", "2h", 0.5, 0.5, 0.2523], ["Ni", "4i", 0, 0.5, 0.1281], ["Ni", "4i", 0, 0.5, 0.3758], ["Si", "1b", 0, 0, 0.5], ["Si", "2g", 0, 0, 0.2521]], "relaxed_in": "r²SCAN", "starting_structure": "a calculated one from the Alexandria database"}, "ground_state": {"method": "r²SCAN", "program": "our DFT code", "energy_above_hull_meV_per_atom": 16, "magnetic_order": "ferromagnetic", "kind_of_order_is_decided_in_this_method": false}, "notes_on_the_results": {"notes": ["The remaining notes are on the crystal's structure and ground state.", "The magnetic order is undecided, since the lowest states are too close to rank with confidence."]}, "run_times": {"this_property": ["Our DFT code, r²SCAN single point with Bader charges (16 atoms, 1,568 k-points, spin-polarised): 3.5 min on 16 vCPUs (AMD EPYC)."]}}